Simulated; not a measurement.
{"formula": "Sr2CuO2(CO3)", "space_group": "I4/m", "property": "relaxed structure and formation energy", "method": {"name": "r²SCAN+U (U = 3 eV on Cu)", "program": "dft", "known_error": "On oxides, oxysalts and halides of mono- and divalent Cu in our tests, each left out of the fit of its elements' energies, it missed measured formation enthalpies by 0.02 eV per atom on average. Its competing phases and elements may have used any of our builds. Put on one zero, their energies agreed within 0.13 meV per atom in nine of ten, but about one magnetic run in fifty ended in another state."}, "notes": ["A learned potential took the relaxation's first steps, and DFT finished it. No distortion of lower symmetry was looked for, except any that an order of spins or orbitals brings, so the crystal may be unstable against one.", "The hull is built from a list of measured and predicted phases of these elements, in the same method. Most of those were relaxed by a learned potential and then loosely by DFT, which in a few left the potential's cell as it was.", "The energies of the metals with a U, and of O₂, F₂ and Cl₂, each have a shift that is fitted to measured formation enthalpies.", "A label such as Sr1 counts that element's sites, in the structure's order.", "In our tests on ten oxides and oxychlorides of divalent Cu, the gap in r²SCAN with a U missed measured ones by 0.4 eV on average, and was from 1.0 too narrow to 0.4 too wide.", "r²SCAN+U can choose the wrong magnetic order, or give one to a crystal that really has none."], "caution": "Some of these results are doubtful; see the notes after them.", "structure": {"cell": {"a": 7.809, "c": 15.006}, "sites": [["Sr", "4e", 0, 0, 0.1284], ["Sr", "4e", 0, 0, 0.3516], ["Sr", "8g", 0, 0.5, 0.1357], ["Cu", "8f", 0.25, 0.25, 0.25], ["C", "8h", 0.2449, 0.2641, 0], ["O", "8h", 0.0789, 0.2659, 0], ["O", "16i", 0.0001, 0.2499, 0.2394], ["O", "16i", 0.1744, 0.2367, 0.4256]], "relaxed_in": "r²SCAN+U (U = 3 eV on Cu)", "before_relaxation": {"source": "a calculated one from the Alexandria database", "space_group": "I4/m", "cell": {"a": 7.868, "c": 15.297}, "sites": [["Sr", "4e", 0, 0, 0.1291], ["Sr", "4e", 0, 0, 0.3519], ["Sr", "8g", 0, 0.5, 0.1357], ["Cu", "8f", 0.25, 0.25, 0.25], ["C", "8h", 0.2499, 0.263, 0], ["O", "8h", 0.0837, 0.2662, 0], ["O", "16i", 0.0001, 0.2496, 0.2394], ["O", "16i", 0.1688, 0.2388, 0.4263]]}}, "values": {"formation_energy_eV_per_atom": -2.285, "energy_above_hull_meV_per_atom": 19, "band_gap_eV": 1.21, "gap_is_direct": false, "least_direct_gap_eV": 1.74, "density_g_per_cm3": 4.8, "volume_Å3_per_atom": 12.71, "magnetic_order": "antiferromagnetic", "kind_of_order_is_decided_in_this_method": true, "net_moment_μB_per_formula_unit": 0.0, "dimensions_of_bonding": 3, "is_polar": false, "nearest_neighbours_Å": {"C–O": 1.28, "Cu–O": 1.96, "Sr–O": 2.5}, "neighbours": {"Sr1": "8 O (4 at 2.57 and 4 at 2.90 Å) [distorted SrO₈ cube; 4 more O at 3.37 Å]", "Sr2": "8 O (4 at 2.55 and 4 at 2.58 Å)", "Sr3": "8 O at 2.50 to 2.81 Å [2 more O at 3.28 Å]", "Cu": "6 O (4 at 1.96 and 2 at 2.70 Å) [CuO₄ square]", "C": "3 O (2 at 1.28 and 1 at 1.30 Å)", "O1": "1 C at 1.30 Å and 4 Sr (2 at 2.81 and 2 at 2.90 Å)", "O2": "2 Cu at 1.96 Å (171° apart) and 4 Sr at 2.50 to 2.71 Å", "O3": "1 C at 1.28 Å, 2 Sr at 2.55 and 2.63 Å and 1 Cu at 2.70 Å"}, "shortest_distances_of_other_pairs_Å": {"Sr–Cu": 3.15, "Sr–Sr": 3.35, "Cu–Cu": 3.9}, "lowest_mixture_of_other_formulas": [{"formula": "SrCO3", "space_group": "Pnma", "share_of_atoms": 0.556, "formation_energy_eV_per_atom": -2.552, "structure_is_from": "the Materials Project"}, {"formula": "SrCuO2", "space_group": "Cmcm", "share_of_atoms": 0.444, "formation_energy_eV_per_atom": -1.993, "structure_is_from": "the Materials Project"}], "energy_above_that_mixture_meV_per_atom": 19}, "notes_on_the_results": {"notes": ["Through its 8 O, Sr1 shares faces with 2 Sr, edges with 4 Sr and 4 Cu, and corners with 8 Sr and 4 C. Through its 8 O, Sr2 shares faces with 1 Sr and 4 Cu, edges with 4 Sr, and corners with 4 Sr and 4 C. Through its 8 O, Sr3 shares faces with 1 Sr and 2 Cu, edges with 5 Sr and 2 Cu, and corners with 6 Sr and 4 C. Through its 6 O, Cu shares faces with 4 Sr, edges with 4 Sr, and corners with 4 Cu (Cu–O–Cu 171°) and 2 C. Through its 3 O, C shares corners with 8 Sr and 2 Cu.", "The formation energy is relative to fcc Sr (ferromagnetic in r²SCAN, unlike the real metal; the moments lower that metal by about 8 meV per Sr atom), Cu's fitted energy, graphite and O₂'s fitted energy.", "Another structure of this formula, one from the Materials Project in space group I-4, is level with the crystal, and has nearly the same volume.", "Occupations of the d shells' natural orbitals, out of 1 for each spin, with U = 3 eV on Cu: Cu, majority 1.00 × 3, 0.98, 0.97 and minority 1.00 × 3, 0.98, 0.43.", "The electrons with a U may settle in several states, and this is the lowest that a search found in this cell.", "The band gap is indirect, from the zone-boundary point k = (0.5, 0.5, 0) to the zone-boundary point k = (0, 0, 1). The least direct gap lies at the zone-boundary point k = (0, 0, 1). Here k is in the reciprocal axes of the conventional cell."]}, "run_times": {"relaxation_and_ground_state": ["The learned potential PET-MAD, first guess at the structure, which DFT may not use (36 atoms): 15 s on 4 vCPUs (Intel Xeon).", "r²SCAN+U single point, 22 runs: from 9 s (36 atoms, 3×3×3 k-mesh, spin-polarised) to 2.7 min (72 atoms, 64 k-points, spin-polarised, light settings) on 16 vCPUs (AMD EPYC), summing to 15 min.", "r²SCAN+U search for the lowest filling of the orbitals, 2 runs (36 atoms, 9 k-points, spin-polarised, light settings): 33 to 88 s each on 4 vCPUs (AMD EPYC).", "r²SCAN+U relaxation, 2 runs (36 atoms, spin-polarised): 45 s (5×5×5 k-mesh, 6 steps) and 53 s (200 k-points, 5 steps) on 16 vCPUs (AMD EPYC).", "r²SCAN+U single point (36 atoms, 75 k-points, spin-polarised, light settings): 85 s on 16 vCPUs (AMD EPYC).", "r²SCAN+U single point with band energies, 2 runs (36 atoms, 5×5×5 k-mesh, spin-polarised): 44 s (bands at 15 k-points) and 55 s (bands at 47 k-points) on 16 vCPUs (AMD EPYC).", "Together these used 5.5 vCPU-hours."]}}